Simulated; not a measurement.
{"formula": "BaSrCu2Se2F2", "space_group": "P4mm", "property": "relaxed structure and formation energy", "method": {"name": "r²SCAN", "program": "dft", "known_error": "On compounds other than oxides and halides in our tests, it missed measured formation enthalpies by 0.06 eV per atom and volumes by 1.6% on average. Its competing phases and elements may have used any of our builds. Put on one zero, their energies agreed within 0.13 meV per atom in nine of ten, but about one magnetic run in fifty ended in another state."}, "notes": ["A learned potential took the relaxation's first steps, and DFT finished it. No distortion of lower symmetry was looked for, except any that an order of spins or orbitals brings, so the crystal may be unstable against one.", "The hull is built from a list of measured and predicted phases of these elements, in the same method. Most of those were relaxed by a learned potential and then loosely by DFT, which in a few left the potential's cell as it was.", "In our tests the cohesive energies of 22 transition metals missed by 0.4 eV per atom on average, and a compound carries its elements' errors in proportion.", "A label such as Se1 counts that element's sites, in the structure's order.", "Our list of phases has no other structure of this formula, so none was compared.", "r²SCAN puts Cu's and Ag's filled d levels too high, so such a compound's gap is typically 0.6 to 1.1 eV too narrow, and can close."], "values": {"formation_energy_eV_per_atom": -2.249, "energy_above_hull_meV_per_atom": 6, "cohesive_energy_eV_per_atom": 4.55, "band_gap_eV": 1.81, "gap_is_direct": true, "least_direct_gap_eV": 1.81, "density_g_per_cm3": 5.9, "volume_Å3_per_atom": 19.27, "magnetic_order": "none", "dimensions_of_bonding": 3, "is_polar": true, "nearest_neighbours_Å": {"Sr–F": 2.48, "Cu–Se": 2.51, "Ba–F": 2.63}, "neighbours": {"Ba": "4 F at 2.63 Å and 4 Se at 3.34 Å [BaF₄Se₄ square antiprism]", "Sr": "4 F at 2.48 Å and 4 Se at 3.30 Å", "Cu": "4 Se (2 at 2.51 and 2 at 2.53 Å) and 4 Cu at 2.92 Å [CuSe₄ tetrahedron]", "Se1": "4 Cu at 2.51 Å and 4 Sr at 3.30 Å", "Se2": "4 Cu at 2.53 Å and 4 Ba at 3.34 Å", "F": "2 Sr at 2.48 Å and 2 Ba at 2.63 Å"}, "shortest_distances_of_other_pairs_Å": {"Sr–Cu": 3.6, "Ba–Cu": 3.71}, "lowest_mixture_of_other_formulas": [{"formula": "BaCuSeF", "space_group": "P4/nmm", "share_of_atoms": 0.5, "formation_energy_eV_per_atom": -2.252, "structure_is_from": "the Materials Project"}, {"formula": "SrCuSeF", "space_group": "P4/nmm", "share_of_atoms": 0.5, "formation_energy_eV_per_atom": -2.258, "structure_is_from": "the Materials Project"}], "energy_above_that_mixture_meV_per_atom": 6}, "structure": {"cell": {"a": 4.134, "c": 9.022}, "sites": [["Ba", "1a", 0, 0, 0], ["Sr", "1b", 0.5, 0.5, 0.3323], ["Cu", "2c", 0.5, 0, 0.659], ["Se", "1a", 0, 0, 0.501], ["Se", "1b", 0.5, 0.5, 0.8199], ["F", "2c", 0.5, 0, 0.1803]], "relaxed_in": "r²SCAN", "before_relaxation": {"source": "a calculated one from the Open Quantum Materials Database", "space_group": "P4mm", "cell": {"a": 4.139, "c": 8.962}, "sites": [["Ba", "1a", 0, 0, 0], ["Sr", "1b", 0.5, 0.5, 0.3358], ["Cu", "2c", 0.5, 0, 0.6615], ["Se", "1a", 0, 0, 0.503], ["Se", "1b", 0.5, 0.5, 0.8249], ["F", "2c", 0.5, 0, 0.1834]]}}, "notes_on_the_results": {"notes": ["Through its 4 Se and 4 F, Ba shares faces with 4 Ba, edges with 4 Sr and 4 Cu, and corners with 4 Ba and 8 Cu. Through its 4 Se and 4 F, Sr shares faces with 4 Sr, edges with 4 Ba and 4 Cu, and corners with 4 Sr and 8 Cu. Through its 4 Se, Cu shares edges with 2 Ba, 2 Sr and 4 Cu, and corners with 4 Ba, 4 Sr and 4 Cu (Cu–Se–Cu 110 to 111°).", "The formation energy is relative to bcc Ba, fcc Sr (ferromagnetic in r²SCAN, unlike the real metal; the moments lower that metal by about 8 meV per Sr atom), fcc Cu, trigonal Se and F₂ molecules.", "No moments survive from a start with parallel spins.", "The band gap is direct, at Γ."]}, "run_times": {"relaxation_and_ground_state": ["The learned potential PET-MAD, first guess at the structure, which DFT may not use (8 atoms): 11 s on 4 vCPUs (Intel Xeon).", "r²SCAN single point, 2 runs (8 atoms): 15 s (64 k-points, spin-polarised) and 15 s (256 k-points) on 4 vCPUs (AMD EPYC).", "r²SCAN relaxation (8 atoms, 64 k-points, 6 steps): 19 s on 4 vCPUs (AMD EPYC).", "r²SCAN single point with band energies, 2 runs (8 atoms, 64 k-points): 8 s (bands at 3 k-points) and 20 s (bands at 63 k-points) on 4 vCPUs (AMD EPYC).", "Together these used 5.9 vCPU-minutes."]}}